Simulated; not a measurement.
{"material": "amorphous SiO₂/largely crystalline HfO₂ with an oxide layer of 50% Al and 50% Ta", "family": "dipole layers between amorphous silica and largely crystalline hafnia", "design": {"dopant": "Ta", "codopant": "Al", "share": 50}, "added_cations_1e14_per_cm2": {"Al": 3.63, "Ta": 3.63}, "method": "Learned potentials made this structure. NEP89 quenched the two films, and PET-MAD relaxed them, and then, with every mass set to 25 u, melted the middle of the stack at 5000 K, held it at 3200 K for 4.5 ps, cooled it to 1400 K in 9 ps and then to 100 K, and relaxed it. r²SCAN at 500 eV (PAW, Γ point, dipole correction) then relaxed it for up to 12 steps, towards 0.12 eV/Å. Atoms tagged 0 stayed where the potentials put them, and those tagged 2 moved as one body. The undoped stacks' and crystalline oxides' values were calculated beforehand in the DFT code, with the same PAW files. A threshold shift is the vacuum step of a blank, which is the same stack with a layer of HfO₂, less this stack's.", "check_against_measurements": "This method missed its check: for six elements, differences between mean shifts were 0.32 V off, where 0.25 was allowed and predicting no change gives 0.44. That supports a large change's direction, and not its size. The other quantities are unchecked. Measured with Al alone, in other stacks: +40 mV for each 10¹⁴/cm² (Suarez-Segovia et al., IEEE Electron Device Letters), and +0.12 V for 0.56 nm of its oxide (Zheng et al., IEEE Transactions on Electron Devices, 2022).", "limits": "There is no silicon channel, gate metal or fixed charge, and the layer was put at the interface by hand. The potentials have no explicit long-range electrostatics. PET-MAD's energies favour large dipoles more than r²SCAN's do, so it probably exaggerates differences between layers. The slab's free faces can set its gap. The melt's height is fixed by an assumed volume for each oxide, which the added thickness mostly repeats.", "note": "This is one small glass. Its step scatters from glass to glass by 0.6 to 1.2 V, depending on the layer, so only the mean of many is a prediction. A state's shares are as the DFT code divides it among the atoms, and another division would give other shares.", "zero_of_the_shifts": "The blank only adds HfO₂ to HfO₂, which should shift nothing, yet its vacuum step lies 0.26 ± 0.05 V from that of the stack with no layer, for an unknown cause. So the zero of these shifts is unsure by about that much, and those from the blank were mostly more negative than the measured ones.", "threshold_shift_of_all_cells_V": {"mean": 0.101, "standard_error": 0.066, "cells": 125, "mean_from_the_stack_with_no_layer": 0.368}, "r2SCAN": {"vacuum_step_hafnia_less_silica_eV": -2.162, "slab_gap_eV": 3.97, "highest_filled_state_shares": {"O": 0.96, "Si": 0.02, "Hf": 0.01, "Al": 0.0, "Ta": 0.0}, "lowest_empty_state_shares": {"O": 0.39, "Si": 0.0, "Hf": 0.54, "Al": 0.0, "Ta": 0.07}, "threshold_shift_V": 0.218, "largest_force_left_eV_per_angstrom": 0.086, "dopants": {"Al": {"effective_coordination_number": 4.32, "oxygen_bond_angstrom": 1.791, "share_of_its_oxygens_on_Si": 0.28, "share_of_its_oxygens_on_Hf": 0.72}, "Ta": {"effective_coordination_number": 4.55, "oxygen_bond_angstrom": 1.897, "share_of_its_oxygens_on_Si": 0.58, "share_of_its_oxygens_on_Hf": 0.37}}, "Si_O_Si_bridges": 37, "oxygens_on_one_Si": 22, "O_O_bonds": 0}, "structure_from_the_learned_potentials": {"cell_angstrom": [10.5, 10.5, 29.0], "elements": "O O O O O Si Si O Si Si Si Si O O O O O O Si O O O Si O Si Si O Si Si O O O O O O Si O O O O Si O O O O Si Si Si O O O Si Si Si O O O O O O O Si O O O Si O O Si Si O O Hf Hf O Hf Hf O Hf O O O O O Hf O O O O Hf O O Hf Hf Hf Hf Hf O Hf O O Hf Hf O O O O O O O O Hf O O Hf O Hf O O O O O Hf O O Hf O O O O O Hf O O O O Hf O Hf O O O Hf O O O O Al Al O Ta O Al O O O O O O O O Ta Al Ta O O Ta O", "tags": "111000101010110100111100010011000101110011101011010100111101110001110000212121122211121111122121111122212111222222222221211111122122211121121222111111111111111111111111", "positions_angstrom": [[8.286, 7.821, 12.619], [1.563, 7.722, 9.954], [8.994, 0.731, 13.747], [3.056, 2.138, 5.203], [9.836, 2.84, 7.496], [6.588, 8.017, 8.452], [3.214, 9.348, 17.125], [6.633, 6.939, 7.248], [2.939, 8.221, 9.296], [5.746, 5.693, 6.76], [3.604, 2.879, 12.306], [9.728, 3.36, 5.941], [9.2, 9.467, 10.397], [1.883, 2.671, 16.219], [7.892, 8.933, 8.298], [0.664, 0.882, 11.743], [4.562, 0.267, 6.37], [6.863, 2.815, 7.436], [5.432, 8.227, 11.109], [3.189, 3.156, 13.843], [1.558, 1.188, 14.123], [3.989, 9.654, 13.184], [1.737, 2.535, 6.036], [1.404, 1.349, 7.113], [3.181, 6.99, 6.616], [0.276, 7.042, 9.254], [0.522, 5.616, 8.445], [4.098, 9.515, 7.237], [9.447, 8.259, 11.493], [0.088, 8.852, 12.453], [2.936, 9.624, 8.388], [5.341, 8.984, 8.126], [10.031, 4.957, 6.066], [10.16, 3.315, 11.469], [1.696, 6.51, 6.214], [0.879, 2.276, 11.029], [3.93, 8.22, 10.532], [8.487, 3.343, 14.019], [3.284, 7.019, 8.25], [5.412, 4.876, 8.121], [2.631, 2.053, 14.949], [0.676, 1.93, 9.485], [6.415, 7.533, 9.995], [1.871, 3.975, 6.805], [0.941, 4.935, 14.949], [6.883, 3.196, 5.841], [8.622, 6.822, 13.88], [2.087, 6.012, 15.177], [3.531, 8.483, 6.114], [2.989, 6.69, 14.026], [0.426, 2.668, 5.081], [5.125, 0.155, 12.539], [5.512, 3.273, 8.236], [0.095, 1.511, 8.068], [10.309, 8.26, 8.26], [5.799, 9.801, 11.312], [9.743, 6.938, 10.524], [7.603, 5.812, 14.698], [6.562, 4.777, 5.711], [2.293, 3.006, 11.341], [7.185, 2.512, 12.105], [9.292, 9.439, 8.761], [9.449, 0.382, 7.97], [4.343, 6.039, 6.036], [8.344, 2.953, 5.233], [6.2, 3.51, 11.235], [5.772, 2.913, 9.786], [4.369, 3.167, 17.662], [0.892, 5.282, 6.906], [4.426, 1.811, 5.994], [4.299, 2.592, 7.417], [5.72, 2.302, 5.146], [7.38, 1.707, 23.489], [0.722, 0.172, 19.046], [2.127, 0.564, 23.909], [7.766, 3.937, 16.113], [3.879, 1.714, 23.489], [5.184, 9.306, 20.2], [7.1, 6.965, 16.381], [2.124, 5.817, 23.917], [0.376, 2.967, 21.91], [9.127, 8.257, 23.858], [5.952, 6.744, 19.83], [3.793, 5.452, 18.814], [3.916, 0.296, 19.753], [5.631, 0.563, 23.912], [0.299, 7.657, 18.29], [2.092, 4.208, 20.348], [0.615, 9.462, 14.891], [5.437, 1.612, 16.732], [9.312, 6.762, 20.307], [0.374, 5.492, 22.102], [3.874, 6.967, 23.486], [0.294, 3.58, 19.667], [9.127, 9.625, 22.38], [1.91, 6.388, 18.106], [7.138, 2.634, 19.76], [1.964, 7.006, 20.034], [7.771, 6.028, 19.519], [8.131, 5.558, 17.59], [9.124, 5.815, 23.919], [0.376, 1.71, 23.49], [5.628, 9.628, 22.384], [5.239, 1.759, 19.786], [5.626, 5.819, 23.916], [5.884, 5.368, 16.52], [3.442, 8.93, 15.625], [2.164, 9.753, 20.245], [7.379, 0.242, 22.091], [5.626, 3.006, 23.864], [9.128, 3.002, 23.872], [2.126, 9.631, 22.38], [2.123, 8.258, 23.852], [0.376, 8.218, 21.9], [7.377, 6.964, 23.489], [0.376, 0.245, 22.094], [9.126, 4.374, 22.397], [7.386, 2.965, 21.91], [5.623, 8.26, 23.858], [7.626, 8.056, 18.115], [3.877, 8.219, 21.9], [7.308, 4.75, 11.255], [10.489, 8.584, 16.428], [9.623, 10.181, 17.452], [0.837, 4.634, 17.989], [4.178, 7.443, 19.966], [10.271, 1.871, 19.052], [7.381, 8.214, 21.902], [3.876, 5.492, 22.103], [3.493, 8.019, 18.082], [3.88, 0.245, 22.096], [5.627, 4.38, 22.394], [2.128, 3.005, 23.864], [1.673, 9.846, 17.408], [5.775, 4.149, 20.26], [8.829, 4.111, 20.109], [0.375, 6.966, 23.486], [9.522, 5.707, 13.07], [3.857, 3.42, 19.674], [9.125, 0.559, 23.91], [2.484, 1.757, 19.458], [7.378, 5.491, 22.103], [2.124, 4.378, 22.393], [3.878, 2.967, 21.907], [3.979, 1.314, 15.46], [6.797, 0.09, 17.128], [6.631, 2.402, 15.311], [0.636, 3.837, 16.309], [7.456, 1.697, 13.774], [4.801, 3.934, 11.941], [7.985, 9.936, 18.349], [7.017, 2.917, 17.806], [4.426, 4.868, 17.23], [5.35, 7.48, 12.552], [9.821, 9.495, 19.972], [4.278, 1.43, 12.013], [7.732, 0.728, 19.645], [4.178, 0.013, 17.76], [8.964, 7.683, 15.293], [6.234, 0.464, 13.622], [9.515, 3.33, 16.472], [4.34, 8.071, 14.114], [0.209, 7.797, 20.107], [8.759, 4.126, 12.369], [1.392, 7.145, 16.152], [5.826, 7.97, 15.255], [0.176, 0.06, 13.413], [3.059, 5.46, 16.372]]}, "structure_after_r2SCAN": {"cell_angstrom": [10.5, 10.5, 29.0], "elements": "O O O O O Si Si O Si Si Si Si O O O O O O Si O O O Si O Si Si O Si Si O O O O O O Si O O O O Si O O O O Si Si Si O O O Si Si Si O O O O O O O Si O O O Si O O Si Si O O Hf Hf O Hf Hf O Hf O O O O O Hf O O O O Hf O O Hf Hf Hf Hf Hf O Hf O O Hf Hf O O O O O O O O Hf O O Hf O Hf O O O O O Hf O O Hf O O O O O Hf O O O O Hf O Hf O O O Hf O O O O Al Al O Ta O Al O O O O O O O O Ta Al Ta O O Ta O", "tags": "111000101010110100111100010011000101110011101011010100111101110001110000212121122211121111122121111122212111222222222221211111122122211121121222111111111111111111111111", "positions_angstrom": [[8.302, 7.742, 12.589], [1.557, 7.726, 9.949], [9.144, 0.65, 13.673], [3.056, 2.138, 5.203], [9.836, 2.84, 7.496], [6.588, 8.017, 8.452], [3.268, 9.014, 17.06], [6.633, 6.939, 7.248], [2.937, 8.219, 9.294], [5.746, 5.693, 6.76], [3.718, 2.706, 12.343], [9.728, 3.36, 5.941], [9.202, 9.432, 10.4], [1.984, 2.35, 16.207], [7.892, 8.933, 8.298], [0.788, 0.713, 11.663], [4.562, 0.267, 6.37], [6.863, 2.815, 7.436], [5.444, 8.094, 11.079], [3.34, 2.958, 13.898], [1.745, 0.959, 14.033], [4.111, 9.453, 13.219], [1.737, 2.535, 6.036], [1.404, 1.349, 7.113], [3.181, 6.99, 6.616], [0.281, 7.041, 9.236], [0.522, 5.616, 8.445], [4.098, 9.515, 7.237], [9.449, 8.195, 11.461], [0.141, 8.718, 12.401], [2.936, 9.624, 8.388], [5.341, 8.984, 8.126], [10.031, 4.957, 6.066], [10.282, 3.18, 11.572], [1.696, 6.51, 6.214], [0.975, 2.16, 11.037], [3.937, 8.186, 10.524], [8.531, 3.222, 14.033], [3.284, 7.019, 8.25], [5.412, 4.876, 8.121], [2.782, 1.792, 14.937], [0.692, 1.937, 9.483], [6.417, 7.431, 9.951], [1.871, 3.975, 6.805], [1.027, 4.549, 14.858], [6.883, 3.196, 5.841], [8.616, 6.699, 13.817], [2.123, 5.685, 15.067], [3.531, 8.483, 6.114], [3.003, 6.4, 13.921], [0.426, 2.668, 5.081], [5.235, -0.032, 12.57], [5.512, 3.273, 8.236], [0.095, 1.511, 8.068], [10.31, 8.262, 8.248], [5.883, 9.637, 11.321], [9.734, 6.894, 10.483], [7.568, 5.679, 14.574], [6.562, 4.777, 5.711], [2.408, 2.843, 11.378], [7.274, 2.39, 12.087], [9.293, 9.437, 8.758], [9.449, 0.382, 7.97], [4.343, 6.039, 6.036], [8.344, 2.953, 5.233], [6.28, 3.401, 11.231], [5.789, 2.872, 9.777], [4.442, 2.848, 17.58], [0.892, 5.282, 6.906], [4.426, 1.811, 5.994], [4.299, 2.592, 7.417], [5.72, 2.302, 5.146], [7.383, 1.291, 23.431], [0.79, -0.154, 19.003], [2.13, 0.148, 23.85], [7.865, 3.652, 16.119], [3.883, 1.298, 23.43], [5.221, 8.884, 20.159], [7.116, 6.708, 16.314], [2.127, 5.401, 23.858], [0.38, 2.551, 21.852], [9.13, 7.841, 23.8], [5.961, 6.316, 19.787], [3.78, 5.089, 18.736], [3.982, -0.122, 19.671], [5.635, 0.147, 23.854], [0.397, 7.419, 18.217], [2.091, 3.767, 20.279], [0.647, 9.307, 14.847], [5.565, 1.281, 16.717], [9.397, 6.388, 20.196], [0.378, 5.076, 22.044], [3.878, 6.551, 23.428], [0.264, 3.333, 19.576], [9.131, 9.209, 22.321], [1.939, 6.083, 17.988], [7.15, 2.291, 19.723], [1.972, 6.597, 19.959], [7.826, 5.74, 19.4], [8.245, 5.286, 17.471], [9.128, 5.399, 23.861], [0.38, 1.294, 23.431], [5.632, 9.212, 22.325], [5.282, 1.349, 19.648], [5.63, 5.403, 23.857], [5.946, 5.094, 16.518], [3.383, 8.58, 15.553], [2.181, 9.347, 20.189], [7.383, -0.174, 22.033], [5.63, 2.59, 23.805], [9.131, 2.586, 23.813], [2.13, 9.215, 22.322], [2.127, 7.842, 23.794], [0.379, 7.802, 21.841], [7.381, 6.548, 23.43], [0.379, -0.171, 22.035], [9.13, 3.958, 22.338], [7.39, 2.549, 21.852], [5.626, 7.844, 23.8], [7.651, 7.709, 18.131], [3.881, 7.803, 21.842], [7.395, 4.625, 11.237], [10.564, 8.331, 16.335], [9.7, 9.871, 17.451], [0.875, 4.327, 17.897], [4.186, 7.02, 19.908], [10.38, 1.578, 19.043], [7.385, 7.798, 21.844], [3.879, 5.076, 22.045], [3.52, 7.678, 18.024], [3.884, -0.171, 22.038], [5.63, 3.964, 22.336], [2.132, 2.589, 23.805], [1.755, 9.564, 17.359], [5.722, 3.724, 20.228], [8.788, 3.782, 20.036], [0.378, 6.55, 23.427], [9.576, 5.61, 13.055], [3.857, 3.015, 19.574], [9.129, 0.142, 23.851], [2.568, 1.305, 19.35], [7.382, 5.075, 22.044], [2.127, 3.962, 22.334], [3.882, 2.551, 21.848], [4.114, 1.019, 15.429], [6.924, -0.24, 17.135], [6.74, 2.118, 15.308], [0.706, 3.488, 16.24], [7.567, 1.54, 13.737], [4.901, 3.78, 11.996], [8.087, 9.585, 18.382], [7.083, 2.633, 17.778], [4.462, 4.551, 17.156], [5.37, 7.259, 12.471], [9.816, 9.147, 19.935], [4.39, 1.254, 12.064], [7.808, 0.414, 19.636], [4.295, -0.379, 17.678], [8.977, 7.5, 15.255], [6.395, 0.26, 13.599], [9.593, 2.967, 16.454], [4.361, 7.797, 14.049], [0.269, 7.459, 20.029], [8.83, 3.999, 12.378], [1.34, 6.79, 16.018], [5.802, 7.716, 15.237], [0.293, -0.083, 13.348], [3.118, 5.207, 16.286]]}, "run_times": ["melt and quench of 2 cells with the learned potential PET-MAD, 64 runs (168 atoms): 2,241 to 5,120 s each on 4 vCPUs (AMD EPYC, Intel Xeon).", "r²SCAN relaxation, 128 runs (168 atoms): 85 to 1,260 s each on 16 vCPUs (AMD EPYC, Intel Xeon).", "HSE06 single point, 3 runs (168 atoms): 426 to 1,190 s each on 16 vCPUs (AMD EPYC, Intel Xeon)."]}